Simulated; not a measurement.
{"formula": "Y2Si2O7", "space_group": "P2_1/m", "property": "elastic stiffness", "method": {"name": "r²SCAN, from the stresses under strains of about 1% with the atoms relaxed, at 0 K", "program": "dft", "known_error": "In our tests of r²SCAN on semiconductors and insulators without moments, the bulk modulus was typically 6% from the measured one (167 crystals), and the shear modulus 4%, mostly too high (57)."}, "notes": ["The constants are the independent ones, in Voigt's notation, with x along a and y in the plane of a and b.", "The first three moduli are a polycrystal's, as Hill's means of Reuss's and Voigt's bounds, and they give the sound speeds and the Debye temperature. The hydrostatic bulk modulus is a single crystal's, in the limit of zero pressure. The minimum conductivity is Cahill's estimate of what vibrations alone would carry in the same solid fully disordered, at high temperature, and isn't the crystal's.", "An elastically stable crystal can still have unstable vibrations.", "The remaining notes are on the crystal's structure and ground state.", "The gap in r²SCAN is typically 20 to 30% too narrow, by our tests."], "caution": "The crystal's structure or ground state is in some doubt; see the notes after the results.", "structure": {"cell": {"a": 5.061, "b": 8.052, "c": 7.369, "beta": 106.94}, "sites": [["Y", "2a", 0, 0, 0], ["Y", "2d", 0.5, 0, 0.5], ["Si", "2e", 0.0246, 0.25, 0.6057], ["Si", "2e", 0.6011, 0.25, 0.1829], ["O", "2e", 0.3154, 0.25, 0.5568], ["O", "2e", 0.758, 0.25, 0.414], ["O", "2e", 0.819, 0.25, 0.0611], ["O", "4f", 0.0361, 0.58, 0.2982], ["O", "4f", 0.4223, 0.0822, 0.1703]], "relaxed_in": "r²SCAN", "starting_structure": "a calculated one from the Materials Project"}, "values": {"bulk_modulus_GPa": 126, "shear_modulus_GPa": 64.3, "young_modulus_GPa": 165, "poisson_ratio": 0.28, "elastically_stable": true, "elastic_constants_GPa": {"C11": 180, "C12": 109, "C13": 83.7, "C22": 201, "C23": 68.5, "C33": 229, "C44": 71.1, "C55": 60.3, "C66": 99.6, "C15": -0.3, "C25": -18.5, "C35": 28.7, "C46": -15.6}, "density_g_per_cm3": 4.0, "hydrostatic_bulk_modulus_GPa": 126, "bulk_modulus_bounds_GPa": [126, 126], "shear_modulus_bounds_GPa": [59.1, 69.4], "universal_anisotropy_index": 0.87, "bulk_over_shear_modulus": 1.96, "young_moduli_along_x_y_z_GPa": [110, 125, 171], "linear_compressibilities_along_x_y_z_per_TPa": [2.8, 2.51, 2.65], "longitudinal_sound_speed_km_per_s": 7.27, "transverse_sound_speed_km_per_s": 4.01, "mean_sound_speed_km_per_s": 4.47, "debye_temperature_K": 565, "minimum_lattice_thermal_conductivity_W_per_m_K": 1.5}, "measured": ["Measured on Y2Si2O7 (C2/m): Poisson's ratio 0.32.", "Measured on Y2Si2O7 (beta (type C), C2/m): Young's modulus 188 GPa (ceramic, 300 K, nanoindentation).", "Measured on Y2Si2O7 (γ, P21/c): bulk modulus 112 GPa (ceramic).", "Measured on Y2Si2O7 (phase not stated): density 4.06 g/cm³.", "Measured on Y2Si2O7 (keiviite, monoclinic, thortveitite group, C2/m): density 4.05 g/cm³.", "Measured on Y2Si2O7 (C2/m): shear modulus 65 GPa."], "ground_state": {"method": "r²SCAN", "program": "dft", "energy_above_hull_meV_per_atom": 33, "magnetic_order": "none"}, "notes_on_the_results": {"notes": ["The remaining notes are on the crystal's structure and ground state.", "The crystal lies 33 meV per atom above another structure of this formula, a measured one (COD 2013549) in space group C2/m."]}, "run_times": {"this_property": ["r²SCAN relaxation in a fixed cell for the elastic constants, 9 runs (22 atoms, 60 k-points): from 9 s (2 steps) to 19 s (5 steps) on 16 vCPUs (AMD EPYC), summing to 2.1 min."]}}